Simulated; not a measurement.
{"formula": "NaAu3Ge", "space_group": "Pa-3", "property": "plasma frequency and Fermi velocity", "method": {"name": "r²SCAN", "program": "The DFT code and BoltzTraP2 26.3.1", "known_error": "In our tests on 28 metals, its plasma frequencies missed the measured ones by 13% in the median and were mostly too high, most of all in the magnets Fe and FeSn, at 1.7 and 2.6 times the measured."}, "notes": ["BoltzTraP2 interpolated the bands from 1035 irreducible k-points. The sums over the Fermi surface are at 300 K, without spin–orbit coupling. The plasma frequency is Drude's, unscreened. All electrons are taken to have one mean free path λ, which isn't calculated. Correlations that make electrons heavier are left out."], "caution": "Some of these results are doubtful; see the notes after them.", "values": {"plasma_frequency_eV": 0.91, "rms_fermi_velocity_1e5_m_per_s": 2.71, "resistivity_times_mean_free_path_1e-16_ohm_m2": 178}, "structure": {"cell": {"a": 9.09}, "sites": [["Na", "8c", 0.0988, 0.0988, 0.0988], ["Au", "24d", 0.092, 0.7319, 0.1358], ["Ge", "8c", 0.3847, 0.3847, 0.3847]], "relaxed_in": "r²SCAN", "starting_structure": "a measured one from the Crystallography Open Database"}, "ground_state": {"method": "r²SCAN", "program": "dft", "energy_above_hull_meV_per_atom": 0, "magnetic_order": "none"}, "notes_on_the_results": {"notes": ["On their own k-mesh, these sums have 0.081 states per eV and atom at the Fermi level.", "In this method it has few carriers, whose number rests on a slight overlap of the bands, so these figures are only rough.", "The remaining notes are on the crystal's structure and ground state.", "The ground state's bands, in r²SCAN, touch or overlap only slightly, and that functional can close a real gap."]}, "run_times": {"this_property": ["r²SCAN single point with band energies, 13 runs (40 atoms, 54 k-points): from 29 s (bands at 11 k-points) to 8.7 min (bands at 345 k-points) on 16 vCPUs (Intel Xeon), summing to 57 min.", "BoltzTraP2, band interpolation and Boltzmann transport, 6 runs (40 atoms): from 2 s (6 bands, 11 irreducible k-points) to 14 s (7 bands, 1,035 irreducible k-points) on 4 vCPUs (AMD EPYC), summing to 29 s.", "Together these used 15 vCPU-hours."]}}